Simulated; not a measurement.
{"formula": "CaPd3Rh4O12", "space_group": "Im-3", "property": "electric field gradients and quadrupole couplings", "method": {"name": "r²SCAN", "program": "dft", "known_error": "In our tests on 74 crystals, none a known magnet or with a U, 83 quadrupole couplings lay typically 10% from the measured ones, but small ones can be far off, and in four salts with nearly degenerate d orbitals Fe's Mössbauer splittings were mostly 1.6 to 3 times too large."}, "notes": ["The gradients are for atoms at rest. Vzz is the tensor's principal value of largest size. A coupling is the size of eQVzz/h, for the isotope's tabulated quadrupole moment Q (Stone, IAEA, INDC(NDS)-0833, 2021).", "The gradients are those of the magnetic state, whose order, uneven filling of the orbitals or slight distortion can give a site a gradient or an asymmetry that the structure's symmetry forbids. Where it makes a site's atoms differ, the largest is given. An NQR line leaves out the hyperfine field of that order, which would split it.", "The remaining notes are on the crystal's structure and ground state.", "Without a U, r²SCAN can turn an insulating oxide or halide with moments into a metal.", "r²SCAN can give a metal moments that are too large, or that the real one lacks, and can choose the wrong order."], "caution": "Some of these results are doubtful; see the notes after them.", "structure": {"cell": {"a": 7.52}, "sites": [["Ca", "2a", 0, 0, 0], ["Pd", "6b", 0, 0.5, 0.5], ["Rh", "8c", 0.25, 0.25, 0.25], ["O", "24g", 0, 0.1751, 0.302]], "relaxed_in": "r²SCAN", "starting_structure": "a calculated one from the Alexandria database"}, "values": {"sites": {"Ca": {"Vzz_1e21_V_per_m2": 0.0}, "Pd": {"Vzz_1e21_V_per_m2": null}, "Rh": {"Vzz_1e21_V_per_m2": 5.89, "asymmetry": 0.0}, "O": {"Vzz_1e21_V_per_m2": -9.82, "asymmetry": 0.55, "Vzz_axis": "along ⟨110⟩", "isotope": "17O", "quadrupole_coupling_size_MHz": 6.08, "highest_NQR_line_MHz": 1.73}}}, "ground_state": {"method": "r²SCAN", "program": "dft", "energy_above_hull_meV_per_atom": 73, "magnetic_order": "ferromagnetic"}, "notes_on_the_results": {"notes": ["In 10²¹ V/m², Vzz comes out as −14.7 (asymmetry 0.45) at Pd. That isn't given as a value, since it's what is left of large parts that cancel, on which our codes have disagreed.", "By Löwdin's projections, O's p orbital along the axis of Vzz holds 1.77 electrons, and the two across it 1.56 each on average. These counts move charge from anions to cations, so they compare only between sites with like neighbours, and to about 0.03 electron. In our tests such counts followed large changes of a gradient, but not always those of about 10%.", "At Rh, a coarser mesh of k-points may change the gradient by up to a quarter, or by 0.04 × 10²¹ V/m² where it is small."]}, "run_times": {"this_property": ["r²SCAN single point with electric field gradients, 2 runs (20 atoms, spin-polarised): 22 s (8×8×8 k-mesh) and 61 s (864 k-points) on 16 vCPUs (Intel Xeon).", "r²SCAN single point (20 atoms, 8×8×8 k-mesh, spin-polarised): 37 s on 16 vCPUs (Intel Xeon).", "Together these used 32 vCPU-minutes."]}}